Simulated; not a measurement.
{"formula": "PdSeS", "space_group": "P2_12_12_1", "property": "relaxed structure and formation energy", "method": {"name": "r²SCAN+rVV10", "program": "dft", "known_error": "On layered crystals in our tests, it missed measured formation enthalpies by 0.08 eV per atom and volumes by 1.9% on average. Its competing phases and elements may have used any of our builds. Put on one zero, their energies agreed within 0.13 meV per atom in nine of ten, but about one magnetic run in fifty ended in another state."}, "notes": ["A learned potential took the relaxation's first steps, and DFT finished it. No distortion of lower symmetry was looked for, except any that an order of spins or orbitals brings, so the crystal may be unstable against one.", "The hull is built from a list of measured and predicted phases of these elements, in the same method. Most of those were relaxed by a learned potential and then loosely by DFT, which in a few left the potential's cell as it was.", "In our tests the cohesive energies of 22 transition metals missed by 0.4 eV per atom on average, and a compound carries its elements' errors in proportion.", "The formation energy is relative to fcc Pd (ferromagnetic in r²SCAN+rVV10, unlike the real metal; the moments lower that metal by about 10 meV per Pd atom), trigonal Se and orthorhombic S₈.", "Our list of phases has no other structure of this formula, so none was compared."], "caution": "Some of these results are doubtful; see the notes after them.", "values": {"formation_energy_eV_per_atom": -0.318, "energy_above_hull_meV_per_atom": 14, "cohesive_energy_eV_per_atom": 3.73, "band_gap_eV": 0.12, "gap_is_direct": false, "least_direct_gap_eV": 0.87, "density_g_per_cm3": 5.86, "volume_Å3_per_atom": 20.53, "magnetic_order": "none", "dimensions_of_bonding": 2, "is_polar": false, "nearest_neighbours_Å": {"Se–S": 2.25, "Pd–S": 2.34}, "neighbours": {"Pd": "3 S (2 at 2.34 and 1 at 3.30 Å) and 3 Se (1 at 2.44, 1 at 2.45 and 1 at 3.27 Å) [PdS₂Se₂ square, angles 86 to 95°; 2 more Se at 3.54 to 3.59 Å]", "Se": "1 S at 2.25 Å and 3 Pd (1 at 2.44, 1 at 2.45 and 1 at 3.27 Å)", "S": "1 Se at 2.25 Å and 3 Pd (2 at 2.34 and 1 at 3.30 Å)"}, "shortest_distances_of_other_pairs_Å": {"Pd–Pd": 3.95}, "lowest_mixture_of_other_formulas": [{"formula": "PdS2", "space_group": "Pbca", "share_of_atoms": 0.5, "formation_energy_eV_per_atom": -0.343, "structure_is_from": "the Materials Project"}, {"formula": "PdSe2", "space_group": "P-3m1", "share_of_atoms": 0.5, "formation_energy_eV_per_atom": -0.323, "structure_is_by_analogy": true}], "energy_above_that_mixture_meV_per_atom": 14}, "measured": ["Measured on PdSeS (alloy, Pbca): band gap 0.65 eV."], "structure": {"cell": {"a": 5.621, "b": 5.73, "c": 7.647}, "sites": [["Pd", "4a", 0.0207, 0.0075, 0.4997], ["Se", "4a", 0.1239, 0.6139, 0.4061], ["S", "4a", 0.0933, 0.8838, 0.9177]], "relaxed_in": "r²SCAN+rVV10", "before_relaxation": {"source": "a calculated one from the Materials Project", "space_group": "P2_12_12_1", "cell": {"a": 5.652, "b": 5.769, "c": 8.311}, "sites": [["Pd", "4a", 0.0062, 0.0078, 0.4993], ["Se", "4a", 0.1094, 0.6137, 0.4121], ["S", "4a", 0.1074, 0.8835, 0.9233]]}}, "notes_on_the_results": {"notes": ["With a gap as narrow as this crystal's, r²SCAN+rVV10 can put the wrong valley lowest, as it does in Ge.", "Through its 3 S, Pd shares corners with 6 Pd (Pd–S–Pd 108 to 115°). That count leaves out Se.", "The strongest bonds, judged by their lengths, form layers, and the shortest contact between those is Pd–Se at 3.27 Å.", "The PdSe₂ in the mixture lies 9 meV per atom below a measured form, which is in space group Pbca (COD 1539273).", "No moments survive from a start with parallel spins.", "The band gap is indirect, from Γ to a point near k = (0.38, 0.44, 0). The least direct gap lies at a point near k = (0.25, 0, 0). Here k is in the reciprocal axes of the conventional cell.", "In r²SCAN+rVV10, a gap as narrow as this crystal's is often half the real one, or less."]}, "run_times": {"relaxation_and_ground_state": ["r²SCAN+rVV10 single point, 4 runs (12 atoms): from 10 s (54 k-points, light settings) to 34 s (192 k-points) on 4 vCPUs (AMD EPYC), summing to 90 s.", "r²SCAN+rVV10 relaxation, 2 runs (12 atoms): 11 s (150 k-points, 2 steps) and 18 s (72 k-points, 8 steps) on 16 vCPUs (AMD EPYC).", "r²SCAN+rVV10 single point with band energies (12 atoms, 96 k-points, bands at 117 k-points): 18 s on 16 vCPUs (AMD EPYC).", "r²SCAN+rVV10 single point with band energies (12 atoms, 96 k-points, bands at 22 k-points): 26 s on 4 vCPUs (AMD EPYC).", "Together these used 20 vCPU-minutes."]}}